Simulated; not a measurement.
{"step": "RhCl(CO)2* + H* → Rh(CO)2* + HCl*", "covered_by": "H*, 20 in the cell, or 12.6 a nm²", "face": "MnP-type RhSi(011)", "about": "Part of a network of reactions for the thermal atomic layer deposition of RhSi on itself. The slab was cut from the crystal at rev-vdW-DF2's lattice (a = 5.570, b = 3.107, c = 6.393 Å), and is 7.0 Å thick, with its lowest 50% of atoms held and Si outermost. In rev-vdW-DF2 it had the lowest surface energy of 38 endings of 9 low-index faces that aren't polar, each in its smallest cell, at chemical potentials midway between those of the film's equilibria with its two neighbouring solids. In rev-vdW-DF2's tests of this slab with Cl, CO and an adatom, a finer k-mesh than the energies' moved an energy of adsorption by up to 0.02 eV (1.2%), and more held layers by 0.05 eV (3.8%), where the percentages are of those energies' mean size. The film is taken to be this form of the crystal, though it may grow in another, or be amorphous.", "method": "Plane-wave PAW DFT in our DFT code. rev-vdW-DF2 made the structures and vibrations, from starts that learned potentials proposed, and r²SCAN+rVV10, optB88-vdW and RPBE are single points on those structures. optB88-vdW is close kin to rev-vdW-DF2, so their agreement shows little. RPBE has no dispersion, so it binds large fragments too weakly, to the slab and to each other. A star marks what is adsorbed. Energies are electronic, with no zero-point energy unless they say so. PET-MAD ran with D3 dispersion. The slab is Rh48Si48, with its lowest 48 atoms held, in a cell of 1.58 nm² by 25 Å, with a dipole correction. Its k-mesh is 2×2 shifted for structures and 2×2 shifted for energies, which are extrapolated from a Gaussian smearing of 0.2 eV. Each energy had a search for lower electronic states. rev-vdW-DF2's also tested for a magnet, and the other methods have spin only where it found one. In a bond or a structure the slab's atoms are marked (s) and the layer's (l), and z is from the slab's highest atom under the layer alone. Atoms count as bonded within 1.22 times the sum of their covalent radii plus 0.1 Å, and hollows of different stacking aren't told apart. Wavenumbers are with the slab held still, so by the reduced mass the stretch of a bond to one of its atoms is too low, by up to about half where that atom is much the lighter. The layer is held still too, so the stretch of a heavy atom's bond to one of its light atoms can be several times too low. The layer's copies are spectators, and whatever the equation names is added to them. Every structure has that same count, which stay whole on the slab but are arranged anew, and its energy is taken against the layer alone, as its own search arranged it, which needn't be the lowest way. What is added can squeeze the spectators into the rest of a small cell, which can cost more than on a wide face at this coverage. Only a metal atom that is added, bare or in a complex, may bond to spectators, and not if one of its ligands is their like. Any other bond to one counts as another species, and so as another step. Whether such a layer would form, or last at a process's temperature, isn't tested here. Each reactant and product is at its lowest found, in a cell of its own with the whole layer. But RhCl(CO)2* was sought by landing the free molecule, so a lower form may lie behind a barrier. A path may pass through such a form, and the values still count from the given one.", "the_layer_alone_in_rev-vdW-DF2": {"copies_by_their_bonds": {"H to 1 Rh": 12, "H to 1 Si": 8}}, "search": "The learned potential PET-MAD began 18 scans and 40 guesses with the bonds half made, tried tops in 112 further arrangements of the spectators, and refined the lowest. DFT tried 3 of its lowest paths, and a lower one may exist. Moves between sites, of the spectators too, are taken to be faster than the step.", "known_errors": ["Against 15 barriers of small molecules on Ru, Rh, Ir and NiAl, derived from measurements (three are those of functionals that match molecular beams, one of them RPBE), the mean absolute error was 0.41 eV (46% of the mean size) in rev-vdW-DF2, 0.50 (55%) in r²SCAN+rVV10, 0.35 (39%) in optB88-vdW and 0.16 (18%) in RPBE. On average rev-vdW-DF2 put the 7 from the gas 0.56 eV (77%) too low, the 5 splittings on the surface 0.29 eV (31%) too low and the 3 recombinations 0.28 eV (22%) too high. In rev-vdW-DF2, 29 differences between them of over 0.2 eV (0.87 on average) were 58% off, and 86% had the right sign. So rev-vdW-DF2 missed our pass mark (0.2 eV and 25%, with differences under 50% off and 85% right in sign). RPBE met it. Trends between faces are barely tested. No measured case had a halogen, a precursor or a large ligand, or was on Mo or a silicide.", "In all 26 whole reactions that were checked against tabulated enthalpies (of metal halides, carbonyls and RuO₄), all four methods put the way from the gaseous precursor to the film too far uphill, by a mean 1.6 to 1.9 eV a molecule (47% to 57% of the mean size). Their spread doesn't show this error, and how it's shared among the steps is unknown.", "That check is of clean faces. Among spectators only two values were checked, water's binding among O on Ru and CO's barrier to burning among O on Rh (with 0.44 of a layer, against the measured 0.5), and the mean absolute error was 0.18 eV (20% of the mean size) in rev-vdW-DF2, 0.33 (37%) in r²SCAN+rVV10, 0.18 (21%) in optB88-vdW and 0.27 (30%) in RPBE. These are too few for a pass.", "A lower arrangement may exist. A fragment that is no step's reactant has seldom had such a start.", "Of 161 random states and tops on covered faces, a search twice as long from another seed found one lower by over 0.1 eV for 29 (18%), by 1.12 eV at most, and only a higher one for 25. It found one for 1 of the 2 that had none.", "In 14 random cases with no spin in the narrower cells, VASP's r²SCAN+rVV10 gave the saddles' heights over their two ends within 0.008 eV of this program's on average (1.0% of their mean size), and 0.04 eV at worst."], "outcome": "The top is a saddle that was converged on DFT's forces, with a negative curvature along its mode. DFT relaxations from its two sides gave the structures before and after it. Those could stop at 0.05 eV/Å, so either may be a shelf and no true minimum.", "top_above_the_reactants_eV": {"covered": {"rev-vdW-DF2": 1.32, "r²SCAN+rVV10": 1.53, "optB88-vdW": 1.31, "RPBE": 1.22, "range": "0.31 eV, 23% of their mean size (0.22 eV without RPBE)"}, "clean": {"rev-vdW-DF2": 1.42, "r²SCAN+rVV10": 1.59, "optB88-vdW": 1.41, "RPBE": 0.98}}, "rise_of_the_top_from_the_clean_face_eV": {"rev-vdW-DF2": 1.39, "r²SCAN+rVV10": 1.63, "optB88-vdW": 1.54, "RPBE": 1.65, "range": "0.26 eV, 17% of their mean size (0.24 eV without RPBE)", "signs": "agree"}, "rates": {"about": "By transition-state theory, at kT/h over the highest in free energy of the top and the two sides, with no tunnelling, diffusion or count of equivalent paths. Where two fragments meet, a constant is per site, and is to be multiplied by both coverages. The adsorbate's atoms vibrate harmonically on a rigid slab, with imaginary modes and those under 50 cm⁻¹ raised to that, which understates the entropy of what is loosely bound. They leave out the layer's own vibrations and the entropy of its arrangements. The products apart have no energy here, so no rise to them is counted.", "°C": [200, 300, 400], "forward": {"rev-vdW-DF2_zero_point_change_to_the_top_eV": -0.1, "rev-vdW-DF2_prefactor_over_the_top_at_300_°C_per_s": "1.8e+13", "log10_rate_constant_per_s": {"rev-vdW-DF2": [0.2, 2.6, 4.2], "r²SCAN+rVV10": [-2.0, 0.7, 2.6], "optB88-vdW": [0.3, 2.6, 4.2], "RPBE": [1.3, 3.4, 4.9], "range": [3.3, 2.7, 2.3], "range_without_RPBE": [2.3, 1.9, 1.6]}}}, "in_rev-vdW-DF2": {"apart": {"RhCl(CO)2*": "Rh to 2 Rh and 2 Si; Cl to 1 Si; Rh to a spectator's H", "H*": "H to 1 Rh"}, "along_the_path": {"before": {"eV_against_the_top_on_the_structures_mesh": -1.32, "parting_Rh1–Cl6_Å": 2.63, "forming_Cl6–H7_Å": 2.82, "bonded": "Rh to 2 Rh and 2 Si; Cl to 1 Si; H to 1 Rh; Rh to a spectator's H"}, "top": {"eV_against_the_top_on_the_structures_mesh": 0.0, "parting_Rh1–Cl6_Å": 3.61, "forming_Cl6–H7_Å": 1.59, "bonded": "Rh to 2 Rh and 2 Si; H to 1 Rh; Rh to a spectator's H"}, "after": {"eV_against_the_top_on_the_structures_mesh": -0.3, "parting_Rh1–Cl6_Å": 4.45, "forming_Cl6–H7_Å": 1.32, "bonded": "Rh to 2 Rh and 2 Si; Rh to a spectator's H"}}, "at_the_top": {"bonds_to_the_slab_Å": {"Rh1–Si(s)": [2.42, 2.43], "Rh1–Rh(s)": [2.77, 2.83], "H7–Rh(s)": [1.81]}, "own_bonds_Å": {"Rh1–C2": 1.92, "C2–O3": 1.15, "Rh1–C4": 1.9, "C4–O5": 1.15, "Cl6–H7": 1.59}, "bader_charge_e": -0.41, "bader_charges_e": {"Rh1": 0.07, "C2": 1.0, "O3": -1.09, "C4": 0.99, "O5": -1.09, "Cl6": -0.46, "H7": 0.18}, "work_function_eV": {"the_layer_alone": 5.13, "with_it": 5.32}, "wavenumbers_cm-1": "392i 30 46 49 67 72 122 139 146 169 266 316 376 422 430 451 493 622 715 2008 2036", "to_the_nearest_spectators_Å": ["Rh1–H(l) 1.80", "Cl6–H(l) 2.96", "Cl6–H(l) 3.23"], "structure_Å": "Rh1 0.00 0.00 1.47; C2 -0.48 1.24 2.86; O3 -0.78 1.94 3.72; C4 1.00 -1.24 2.50; O5 1.60 -1.99 3.13; Cl6 3.14 1.60 2.25; H7 3.50 2.16 0.81; Rh(s) -0.80 0.79 -1.06; Rh(s) 1.24 -1.12 -0.81; Si(s) 1.53 1.20 0.01; Si(s) -1.04 -1.55 -0.07; Rh(s) 3.42 2.37 -0.99; H(l) -1.20 1.02 0.61; H(l) 5.45 0.62 0.69; H(l) 2.67 4.71 1.51"}}, "doubts": ["Some of these results are doubtful; see the notes after them."], "notes_on_the_results": {"doubts": ["On PET-MAD 7 of 56 starts of RhCl(CO)2* broke up, so it may split where it reaches the slab, as most of those starts put it in a ready hole in the layer. Its state is only the lowest that stayed whole.", "On PET-MAD 30 of 112 starts of RhCl(CO)2* on the clean face broke up, so it may split as it lands. Its state is only the lowest that stayed whole."]}, "run_times": ["a search for a fragment's layers with the learned potential PET-MAD (134 atoms): 4,256 s on 16 vCPUs (AMD EPYC).", "anneals by molecular dynamics, and relaxations with a learned potential, and not DFT (116 atoms): 100 s on one shared H100.", "relaxations with a learned potential, and not DFT (116 atoms): 1 s on one shared H100.", "rev-vdW-DF2 relaxation of a slab in our DFT code, 4 runs (116 atoms): 66 to 145 s each on 16 vCPUs (AMD EPYC).", "rev-vdW-DF2 single point on a slab in our DFT code, with a search for lower electronic states, 4 runs (116 to 123 atoms): 105 to 509 s each on 16 vCPUs (AMD EPYC, Intel Xeon).", "a search for a fragment's poses with the learned potential PET-MAD (102 atoms): 1,365 s on 16 vCPUs (AMD EPYC).", "a search for a step's saddles with the learned potential PET-MAD, 2 runs (103 to 123 atoms): 1,653 to 3,753 s each on 16 vCPUs (AMD EPYC, Intel Xeon).", "a search for a fragment's poses among spectators with the learned potential PET-MAD (122 atoms): 985 s on 16 vCPUs (Intel Xeon).", "rev-vdW-DF2 search for a saddle and its ends in our DFT code, with the learned potential PET-MAD choosing the steps (123 atoms): 1,659 s on 16 vCPUs (AMD EPYC).", "r²SCAN+rVV10 single point on a slab in our DFT code, with a search for lower electronic states, 2 runs (116 to 123 atoms): 126 to 218 s each on 16 vCPUs (AMD EPYC, Intel Xeon).", "optB88-vdW single point on a slab in our DFT code, with a search for lower electronic states, 2 runs (116 to 123 atoms): 74 to 157 s each on 16 vCPUs (Intel Xeon).", "RPBE single point on a slab in our DFT code, with a search for lower electronic states, 2 runs (116 to 123 atoms): 32 to 72 s each on 16 vCPUs (AMD EPYC, Intel Xeon).", "rev-vdW-DF2 force constants of an adsorbate by finite differences in our DFT code, 2 runs (123 atoms): 675 to 822 s each on 16 vCPUs (AMD EPYC, Intel Xeon)."]}